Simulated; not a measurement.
{"formula": "BaSr3Pb2", "space_group": "Pmc2_1", "property": "refractive index and optical absorption", "method": {"name": "r²SCAN by independent particles, moved to HSE06's gap, without excitons, local fields, phonons or spin–orbit coupling", "program": "dft", "known_error": "In our test on PbTe, whose gap spin–orbit coupling nearly closes, this method falsely made it a solar cell of 28% efficiency."}, "notes": ["If p, d or f levels of Pb form a band edge, spin–orbit coupling mixes them, which can brighten a weak or forbidden transition, though not one that parity forbids, and can shrink the spread between polarisations.", "The remaining notes are on the crystal's structure and ground state.", "The ground state's two gaps alone don't show whether spin–orbit coupling has inverted the bands.", "Without spin–orbit coupling, the gap in r²SCAN of a compound of Pb, Bi or Po can be far wider than the real one, as it is in PbTe and Bi₂Te₃.", "With spin–orbit coupling a gap in r²SCAN is usually too narrow, unless the bands are inverted, so it needn't be nearer the real one than the gap without."], "caution": "Some of these results are doubtful; see the notes after them.", "values": {"refractive_index_at_long_wavelengths": 4.03, "electronic_permittivity": 16.2, "refractive_index_at_589_nm": 3.36, "refractive_index_at_589_nm_by_polarisation": {"along a": 3.18, "along b": 3.71, "along c": 3.18}, "birefringence_at_long_wavelengths": 0.13, "birefringence_at_589_nm": 0.528, "abbe_number": null, "onset_of_direct_absorption_at_1_per_μm_eV": 0.51, "onset_above_band_gap_eV": 0.12, "onset_of_direct_absorption_at_10_per_μm_eV": 1.24, "direct_absorption_at_589_nm_per_μm": 63, "efficiency_of_an_ideal_solar_cell_0.5_μm_thick_by_direct_absorption_percent": 8.7}, "structure": {"cell": {"a": 5.479, "b": 10.187, "c": 8.781}, "sites": [["Ba", "2a", 0, 0.0697, 0], ["Sr", "2a", 0, 0.3286, 0.3693], ["Sr", "2b", 0.5, 0.1781, 0.6703], ["Sr", "2b", 0.5, 0.4283, 0.0426], ["Pb", "2a", 0, 0.357, 0.7609], ["Pb", "2b", 0.5, 0.1474, 0.277]], "relaxed_in": "r²SCAN", "starting_structure": "a calculated one from the Alexandria database"}, "ground_state": {"method": "r²SCAN", "program": "dft", "energy_above_hull_meV_per_atom": 3, "magnetic_order": "none"}, "notes_on_the_results": {"notes": ["Spin–orbit coupling takes much of HSE06's gap, so this spectrum, which lacks it, may be far from the real one.", "Every transition is moved down by 0.01 eV, which makes the least direct gap 0.39 eV, as in HSE06. That is also its band gap.", "The transition across r²SCAN's least direct gap, at Γ, is weak: its Kane energy 2|p|²/m is 0.96 eV, as a mean over polarisations (2.9 along a, 0.00 along b and 0.00 along c). The first transition at that point whose mean Kane energy is 1 eV or more lies 0.03 eV higher.", "Some polarisation reaches 1 per μm at 0.44 eV, and at 1.09 eV all of them do, a spread of 0.65 eV. By axis, it is first reached at 0.44 eV along a, 1.09 eV along b and 0.65 eV along c.", "Up to 7 eV, the mean ε₂, smoothed by 0.1 eV, has a peak of 25 at 1.7 eV.", "Light of 589 nm lies above the direct gap, so the index there is the real part of a complex one, which we haven't tested and which can change fast with the wavelength. The mean index doesn't rise from 656 nm to 486, where it is 3.83 and 2.52, so it has no Abbe number.", "Sunlight (AM1.5G) offers 67.1 mA/cm² above the band gap of 0.39 eV, of which a film 500 nm thick on a mirror, with no reflection at its front, absorbs 64.3. With only the radiative loss of a perfect absorber with that gap, a film's efficiency would be 8.7%.", "Spin–orbit coupling, which is left out, narrows the least direct gap by 0.21 eV, and may move the onsets by as much. A solar cell's efficiency could be far from this one.", "Spin–orbit coupling may invert these bands, which would make this spectrum's edge false.", "The onsets share the error of HSE06's gap. In our tests on 27 semiconductors to which it gave under 1 eV, HSE06 missed the measured gap by 0.2 eV on average."]}, "run_times": {"this_property": ["HSE06 single point with band energies (12 atoms, 45 k-points, bands at 9 k-points): 56 s on 32 vCPUs (Intel Xeon).", "r²SCAN single point with independent-particle optics (12 atoms, 72 k-points, 36-point k-mesh for the optics, 190 bands, k·p interpolation between the k-points): 2.4 min on 4 vCPUs (Intel Xeon).", "r²SCAN single point with independent-particle optics (12 atoms, 72 k-points, 1 k-point for the optics, 58 empty bands): 86 s on 4 vCPUs (Intel Xeon).", "Together these used 45 vCPU-minutes."]}}